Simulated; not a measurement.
{"formula": "La3Si6N11", "space_group": "P4bm", "property": "a calculation that gave no result", "of": {"calculation": "a core-hole calculation", "settings": {"element": "La", "functional": "hse06"}}, "method": {"name": "a core-hole calculation in HSE06, for the crystal as relaxed in r²SCAN", "program": "dft"}, "notes": ["The remaining notes are on the crystal's structure and ground state.", "The gap in r²SCAN is typically 20 to 30% too narrow, by our tests."], "structure": {"cell": {"a": 10.197, "c": 4.85}, "sites": [["La", "2a", 0, 0, 0], ["La", "4c", 0.181, 0.681, 0.0132], ["Si", "4c", 0.3833, 0.8833, 0.0442], ["Si", "8d", 0.0783, 0.2094, 0.5344], ["N", "2b", 0.5, 0, 0.0696], ["N", "4c", 0.3463, 0.8463, 0.6981], ["N", "8d", 0.0744, 0.233, 0.1817], ["N", "8d", 0.0799, 0.822, 0.6406]], "relaxed_in": "r²SCAN", "starting_structure": "a measured one from the Crystallography Open Database"}, "ground_state": {"method": "r²SCAN", "program": "dft", "energy_above_hull_meV_per_atom": 0, "magnetic_order": "none"}, "notes_on_the_results": {"notes": ["The DFT code gave no binding energy, since with the hole the supercell's moments or occupations changed by more than it allows for a hole."]}, "run_times": {"this_calculation": ["HSE06 single point (40 atoms, 8 k-points): 35 s on 16 vCPUs (AMD EPYC).", "r²SCAN DFPT permittivity and Born charges with their ground state (40 atoms, 24 k-points, further k-points of its own for the field's response): 41 s on 16 vCPUs (AMD EPYC).", "pydefect, image-charge correction: 2 s on 4 vCPUs (AMD EPYC).", "HSE06 ΔSCF core-level binding energy from a ground state and a spin-polarised core-hole run (80 atoms, 4 k-points): 33 min on 16 vCPUs (AMD EPYC).", "HSE06 ΔSCF core-level binding energy from a ground state and a spin-polarised core-hole run, with its final state rejected (80 atoms, 4 k-points): 2.0 h on 16 vCPUs (AMD EPYC).", "Together these used 41 vCPU-hours."]}}